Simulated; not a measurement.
{"property": "formation energy and charge levels of a defect in a 2D semiconductor or insulator", "host": "monolayer WTe₂ (2H)", "formula": "WTe2", "defect": "Mo on a site of W", "symbol": "Mo_W", "series": ["Atoms on a site of W, in monolayer WTe₂, with what is put in changing", "Monolayers with Mo on the site of a cation, with the host changing"], "method": "Plane-wave PAW DFT in our DFT code, on a free-standing monolayer that repeats only in its plane, with no symmetry and no vibrations. r²SCAN+rVV10 made 65 rough relaxations in a cell of 36 sites at one k-point, from different sites, remade bonds, random moves and net spins, and from the lowest neutral shapes among 120 relaxations in the learned potential PET-MAD and in another. r²SCAN+rVV10 relaxed the lowest few at each charge in the main cell of 108 sites at Γ, and HSE06, which has no dispersion here, relaxed the lowest few of those, and each charge's shape at the next. r²SCAN+rVV10 also tried HSE06's lowest. rev-vdW-DF2 relaxed only r²SCAN+rVV10's lowest, or failing that HSE06's. Each of these three functionals has its own lattice, which is held. Forces were brought under 0.025 eV/Å. The charges from −2 to +2 were tried. The screened hybrid is a single point on HSE06's structure. It is r²SCAN with a share of exact exchange that follows the sheet's calculated screening, from 5% at short range to 100% at long range. Spin–orbit coupling is only in the values that name it, which are single points with any moment along the normal. Each listed charge's lowest state in the main cell was tested by our DFT code's search for lower electronic states. A charged cell is corrected to a lone defect by our own form of the dielectric-slab correction (after Komsa and others, Phys. Rev. X 4, 031044), with r²SCAN+rVV10's static polarisabilities and the far atoms' potentials.", "lab_check_and_known_error": "This kind missed its lab check for levels, sites and ionisation energies, and passed it for the type of doping. The levels were measured by tunnelling in Mo and W dichalcogenides on substrates, while these sheets are free, and are themselves uncertain by 0.1 to 0.35 eV. With spin–orbit shifts added, HSE06's one-electron levels missed 21 measured depths by 0.30 eV on average (14% of the gap, against a mark of 10%), mostly by being shallower, and ordered 87% of clearly different pairs rightly. Its charge transition levels missed 12 by 0.29 eV (15%), the screened hybrid's by 0.27 (14%), and both ordered only 55% rightly. HSE06 had the measured type of doping in 24 of 26 cases, and the site, shape or spin in 10 of 14, some of them measured on thicker crystals, and two hosts' ionisation energies missed by 3% on average. Before doubtful measurements were set aside those were 25 of 29, 10 of 15 and, for three hosts, 6%. No formation energy was checked against a measurement. In r²SCAN+rVV10, and mostly in Mo and W dichalcogenides, a cell about twice as large moved formation energies and levels by 0.02 eV on average (under 1% of the mean energy or gap), though a shallow carrier's can move by 0.2. In that functional VASP repeated 49 formation energies to 0.02 eV on average (0.7% of their mean size), and 99 levels to under 0.01 eV (0.3% of the gap). In 59 cases from across this kind, a search with three times the starts found an HSE06 state that was over 0.1 eV lower (4% of a typical gap) at 10 of 195 charges, by up to 0.85 eV, though at none in a Mo or W dichalcogenide.", "definitions": "A defect counts as named while its guests stay near their sites and no other atom leaves its own by most of a bond. Other defects of the same atoms, such as swaps, weren't searched in full. Charge transition levels are thermodynamic, between the lowest shapes and spins found at each charge, and include the weakly screened energy of charging a sheet in vacuum. Of the band gaps, only the screened hybrid's and G₀W₀'s have that energy too, so a level just beyond another method's edge (a negative depth) can be inside a free sheet's gap. The screened hybrid's depths can be a few tenths of an eV too large, as its gap is mostly wider than G₀W₀'s and lacks spin–orbit coupling. A substrate or a dielectric would narrow the gap, and make donors and acceptors shallower. A carrier spreads over the cell if its mean weight on the outer half of the atoms is over 60% of that on all. A charge that is only such a carrier isn't counted, and a method that doesn't hold a charge has no value for its levels. A defect that is positive at mid-gap acts as a donor, and one that is negative as an acceptor, while a neutral one may still be a deep trap. There two charges are given where a level lies within 0.1 eV, and a neutral defect's spread carrier counts as given up. The screening length is 2π times the in-plane polarisability. One-electron levels are Kohn–Sham eigenvalues above that method's valence band, aligned by the far atoms with no charge correction. They're among the ten bands on either side of the last filled one, less those that spread over the cell. Without spin or spin–orbit coupling each holds two electrons. HSE06's solid reservoirs have r²SCAN+rVV10's cells, which are scaled to its own minimum unless they hold layers, chains or molecules. In a limit that is rich in one of the host's elements, the monolayer sets the other's, and no further compound is considered. A method in which the monolayer is unstable against its elements has no such limits. Heights count from the bent sheet, and nearest atoms are in Å from the defect's middle, with z along the normal. Moments are Hirshfeld's. A small v is a vacancy.", "notes": ["This semiconducting 2H form of WTe₂ is metastable. In r²SCAN+rVV10 the 1T′ monolayer is 0.12 eV lower for each formula unit.", "At the charge +2, r²SCAN+rVV10 didn't hold a further hole at the defect.", "At the charge +1, r²SCAN+rVV10 didn't hold a further hole at the defect.", "At the charge -1, r²SCAN+rVV10 didn't hold a further electron at the defect.", "At the charge -2, r²SCAN+rVV10 didn't hold a further electron at the defect."], "host_values": {"lattice_constants_Å": {"HSE06": [3.52], "r²SCAN+rVV10": [3.538], "rev-vdW-DF2": [3.541]}, "bonds_in_HSE06_Å": {"W–Te": [2.71]}, "band_gap_eV": {"HSE06": 1.53, "screened hybrid": 1.9, "r²SCAN+rVV10": 1.18, "rev-vdW-DF2": 1.1, "r²SCAN+rVV10 with spin–orbit coupling": 0.86, "G₀W₀ from r²SCAN, on HSE06's structure": 1.71}, "valence_band_from_the_vacuum_eV": {"HSE06": -5.0, "screened hybrid": -5.2, "r²SCAN+rVV10": -4.88, "rev-vdW-DF2": -4.9, "r²SCAN+rVV10 with spin–orbit coupling": -4.59}, "static_screening_length_in_r²SCAN+rVV10_Å": 61.4, "carriers_trapped_by_the_perfect_sheet": {"about": "In the same cells and methods, the sheet with no defect was searched for a pair of holes or of electrons that traps itself, from joined atoms and broken bonds, and in HSE06 for a single carrier, from a few distortions. A positive depth means that they are lower trapped than in the band, and a negative one that the state is metastable. No barrier to trapping was calculated, and none of this was checked against a measurement.", "states": [{"carriers": "an electron", "structure_in_HSE06": "No bond is made or broken. The largest moment is 0.49 μB, on W.", "transition": "(0/-1)", "below_the_conduction_band_eV": {"HSE06": -0.28, "screened hybrid": -0.08}}]}, "formation_energy_eV_per_formula_unit": {"HSE06": -0.39, "r²SCAN+rVV10": 0.01, "rev-vdW-DF2": 0.06}}, "formation_energy_when_neutral_eV": {"from bcc Mo and bcc W": {"HSE06": -0.62, "r²SCAN+rVV10": -0.68, "rev-vdW-DF2": -0.6}, "on the two limits": "They are lower bounds, since a guest's own compounds with the host's elements may form first, which can raise them by several eV.", "W-rich, with Mo from bcc Mo": {"HSE06": -0.62}, "Te-rich, with Mo from bcc Mo": {"HSE06": -1.01}}, "charge_with_the_Fermi_level_at_mid_gap": {"HSE06": "0", "screened hybrid": "0", "r²SCAN+rVV10": "0", "rev-vdW-DF2": "0"}, "charges_stable_within_the_gap": {"HSE06": [0], "screened hybrid": [0]}, "charge_transition_levels": [], "agreement_of_the_methods": "HSE06, r²SCAN+rVV10 and rev-vdW-DF2 agree on the sign of the formation energy from the elements, and span 0.08 eV, or 12% of the largest. HSE06, screened hybrid, r²SCAN+rVV10 and rev-vdW-DF2 agree on its charge at mid-gap.", "states": [{"charge": 0, "method": "HSE06", "net_spin_μB": 0, "structure": "One Mo lies on a site of W, with 6 Te at 2.71 Å and 6 W at 3.52 Å.", "Bader_charges_e": ["Mo +0.64"], "one_electron_levels_in_the_gap_eV": {"HSE06": [], "r²SCAN+rVV10 with spin–orbit coupling": []}, "nearest_atoms": ["Mo 0.00 0.00 0.00", "Te 0.00 2.03 -1.79", "Te -1.75 -1.01 -1.79", "Te 0.00 2.03 1.79", "Te 1.76 -1.01 -1.79", "Te -1.76 -1.01 1.80", "Te 1.76 -1.01 1.80", "W -1.76 -3.04 0.00", "W 1.76 -3.04 0.00", "W 3.52 0.00 0.00", "W -3.52 0.00 0.00", "W -1.76 3.05 0.00", "W 1.76 3.05 0.00"]}], "run_times": ["r²SCAN+rVV10 single point in our DFT code (36 atoms): 15 s on 4 vCPUs (AMD EPYC).", "r²SCAN+rVV10 rough relaxations of the search, up to eight in turn, in our DFT code, 16 runs (36 atoms): 45 to 4,374 s each on 4 vCPUs (AMD EPYC, Intel Xeon).", "relaxations with a learned potential, and not DFT (36 atoms): 10 s on one shared H100.", "relaxations with the learned potential PET-MAD, and not DFT (36 atoms): 82 s on 16 vCPUs (AMD EPYC).", "r²SCAN+rVV10 single point in our DFT code, 3 runs (108 atoms): 45 to 132 s each on 16 vCPUs (AMD EPYC, Intel Xeon).", "r²SCAN+rVV10 relaxation in our DFT code, 8 runs (108 atoms): 131 to 606 s each on 16 vCPUs (AMD EPYC, Intel Xeon).", "HSE06 single point in our DFT code (108 atoms): 13 s on one H100.", "HSE06 relaxation in our DFT code (108 atoms): 14 s on one H100.", "HSE06 search for a lower electronic state in our DFT code (108 atoms): 59 s on one H100.", "r²SCAN+rVV10 search for a lower electronic state in our DFT code (108 atoms): 939 s on 16 vCPUs (Intel Xeon).", "screened hybrid single point in our DFT code (108 atoms): 33 s on one H200.", "screened hybrid single point with a search for a lower electronic state in our DFT code (108 atoms): 67 s on one H100.", "rev-vdW-DF2 single point in our DFT code (108 atoms): 26 s on 16 vCPUs (AMD EPYC).", "rev-vdW-DF2 relaxation with a search for a lower electronic state in our DFT code (108 atoms): 69 s on 16 vCPUs (Intel Xeon).", "r²SCAN+rVV10 spin–orbit single point in our DFT code (108 atoms): 17 s on one H200.", "r²SCAN+rVV10 spin–orbit single point with a search for a lower electronic state in our DFT code (108 atoms): 25 s on one H100."]}